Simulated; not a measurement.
{"formula": "Y3In3HfSe8", "space_group": "R-3m", "property": "electronic permittivity and Born charges", "method": {"name": "HSE06 perturbation theory, with the ions held, on the structure from r²SCAN+rVV10", "program": "dft", "known_error": "In our tests of HSE06 on 19 crystals without moments, the electronic permittivity was typically 2% from the measured one, and at worst 35% too low."}, "notes": ["The structure's stability wasn't tested in HSE06.", "The values leave out spin–orbit coupling."], "caution": "Some of these results are doubtful; see the notes after them.", "structure": {"cell": {"a": 8.061, "c": 23.005}, "sites": [["Y", "9d", 0.5, 0, 0.5], ["In", "9e", 0.5, 0, 0], ["Hf", "3b", 0, 0, 0.5], ["Se", "6c", 0, 0, 0.2371], ["Se", "18h", 0.1578, 0.8422, 0.5682]], "relaxed_in": "r²SCAN+rVV10", "starting_structure": "a calculated one from the Alexandria database"}, "values": {"electronic_permittivity": null, "refractive_index": null, "principal_refractive_indices": null, "birefringence": null, "reflectance_below_the_gap": null, "electronic_polarisability_Å3_per_formula_unit": null, "electronic_permittivity_tensor": null, "born_charges_e": null}, "ground_state": {"method": "r²SCAN+rVV10", "program": "dft", "energy_above_hull_meV_per_atom": 38, "magnetic_order": "none"}, "notes_on_the_results": {"notes": ["The numbers that follow are only as calculated, and are too unsure to count as results. The response to a field didn't converge with the k-points of our usual mesh, and no finer one was run.", "Electronic permittivity ε∞, with the ions held: 7.25 in the plane of a and b and 8.45 along c, with a mean of 7.65. Well below the gap and above the vibrations, the mean gives a refractive index of 2.766, and the birefringence is 0.214, with the higher index for a field along c.", "Born charges in e, as means over directions: Y +3.67 (principal values +2.02, +3.77 and +5.23), In +2.45 (principal values +1.38, +2.02 and +3.94), Hf +4.47 (principal values +3.92, +4.75 and +4.75), Se1 −2.98, Se2 −2.81.", "Where the gap without exact exchange is narrow or closed, as it is here, HSE06's electronic permittivity can be far off.", "The remaining notes are on the crystal's structure and ground state.", "In r²SCAN+rVV10, a gap as narrow as this crystal's is often half the real one, or less."]}, "run_times": {"this_property": ["HSE06 single point (15 atoms, 25 k-points): 13 s on 16 vCPUs (AMD EPYC).", "HSE06 DFPT permittivity and Born charges with their ground state (15 atoms, 25 k-points): 12 min on 32 vCPUs (Intel Xeon).", "Together these used 6.6 vCPU-hours."]}}